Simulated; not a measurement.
{"formula": "UAl3C3", "space_group": "P6_3/mmc", "property": "plasma frequency and Fermi velocity", "method": {"name": "r²SCAN", "program": "The DFT code and BoltzTraP2 26.3.1", "known_error": "In our tests on 28 metals, its plasma frequencies missed the measured ones by 13% in the median and were mostly too high, most of all in the magnets Fe and FeSn, at 1.7 and 2.6 times the measured."}, "notes": ["BoltzTraP2 interpolated the bands from 348 irreducible k-points. The sums over the Fermi surface are at 300 K, without spin–orbit coupling. The plasma frequency is Drude's, unscreened. All electrons are taken to have one mean free path λ, which isn't calculated. Correlations that make electrons heavier are left out.", "In reality an actinide's 5f bands are much changed by spin–orbit coupling and by correlation, which are left out, so these figures are only a rough guide wherever those bands reach the Fermi level.", "These are the figures of the magnetic order that is given, and can change much with that order.", "The remaining notes are on the crystal's structure and ground state.", "A partly filled 5f shell has several states in r²SCAN, and a calculation can end in one that is up to 0.1 eV per atom above the lowest, with another gap and another ranking of the magnetic orders. In our tests, r²SCAN's volumes for metals with moments on uranium ran from 4% too small to 7% too large. In our tests against measurement, r²SCAN bound uranium's carbides too weakly, by 0.05 to 0.3 eV per atom, and most where they have least carbon.", "DFT can miss strong correlation in the 5f bands of uranium, so the real states at the Fermi level may be quite different.", "r²SCAN can give a metal moments that are too large, or that the real one lacks, and can choose the wrong order."], "caution": "Some of these results are doubtful; see the notes after them.", "structure": {"cell": {"a": 3.394, "c": 17.573}, "sites": [["U", "2a", 0, 0, 0], ["Al", "2c", "1/3", "2/3", 0.25], ["Al", "4f", "1/3", "2/3", 0.6359], ["C", "2d", "1/3", "2/3", 0.75], ["C", "4f", "1/3", "2/3", 0.0967]], "relaxed_in": "r²SCAN", "starting_structure": "a calculated one from the Materials Project"}, "values": {"plasma_frequency_eV": 2.32, "rms_fermi_velocity_1e5_m_per_s": 3.77, "resistivity_times_mean_free_path_1e-16_ohm_m2": 35.7, "lowest_plasma_frequency_eV": 0.17, "highest_plasma_frequency_eV": 2.83, "resistivity_times_mean_free_path_along_best_axis_1e-16_ohm_m2": 23.9, "resistivity_times_mean_free_path_along_worst_axis_1e-16_ohm_m2": null}, "ground_state": {"method": "r²SCAN", "program": "dft", "energy_above_hull_meV_per_atom": 0, "magnetic_order": "antiferromagnetic", "kind_of_order_is_decided_in_this_method": false}, "notes_on_the_results": {"notes": ["The plasma frequency is 2.83 eV in the ab plane and 0.17 along c, with a root mean square of 2.32. On their own k-mesh, these sums have 0.18 states per eV and atom at the Fermi level.", "The resistivity times λ is 23.9 × 10⁻¹⁶ Ω m² in the ab plane and 5600 along c, with a harmonic mean of 35.7. A product of over 999 isn't given as a value, since it is only rough, and the k-mesh's noise can make it far too low.", "A plasma frequency under 0.2 eV may be mostly the k-mesh's noise.", "The remaining notes are on the crystal's structure and ground state.", "The crystal's relaxation began in space group P6_3mc with 14 atoms in the primitive cell, and ended within 0.03 Å of the higher symmetry of space group P6_3/mmc.", "The ground state's moments on uranium are the spins alone, without the orbital moments that spin–orbit coupling brings. The real moments on uranium, and their order, may be quite different, and in many such metals they vanish.", "The magnetic order is undecided, since the lowest states are too close to rank with confidence."]}, "run_times": {"this_property": ["r²SCAN single point with band energies, 5 runs (14 atoms, 900 k-points, spin-polarised): from 29 s (bands at 150 k-points) to 53 s (bands at 320 k-points) on 16 vCPUs (AMD EPYC), summing to 3.5 min.", "BoltzTraP2, band interpolation and Boltzmann transport, 3 runs (14 atoms, 8 bands): from 4 s (150 irreducible k-points) to 5 s (348 irreducible k-points) on 4 vCPUs (AMD EPYC), summing to 14 s.", "Together these used 56 vCPU-minutes."]}}